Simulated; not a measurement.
{"formula": "Sc2Au2In", "space_group": "P4/mbm", "property": "Bader charges", "method": {"name": "r²SCAN, with Bader's analysis of the density", "program": "our DFT code", "known_error": "In our tests on over 100 crystals, our DFT code's and VASP's mean charges of an element differed by 0.01 e in the median, and by about 0.3 e at most, in perchlorates, where our DFT code's match a calculation with all the electrons."}, "notes": ["A Bader charge is not an oxidation state: in a salt it's usually smaller, and in an alloy it also counts how the atoms share the space.", "Our own script averages the atoms' charges, and gives any maximum of the density on a bond between two like atoms of a non-metal or metalloid to those atoms.", "Electrons between the atoms, as in an electride, count as an atom's unless the density has a maximum there.", "The values leave out spin–orbit coupling."], "structure": {"cell": {"a": 7.668, "c": 3.442}, "sites": [["Sc", "4g", 0.1658, 0.6658, 0], ["Au", "4h", 0.369, 0.869, 0.5], ["In", "2b", 0, 0, 0.5]], "relaxed_in": "r²SCAN", "starting_structure": "a calculated one from the Open Quantum Materials Database"}, "values": {"mean_charges_e": {"Sc": 1.64, "Au": -1.57, "In": -0.15}, "mean_basin_volumes_Å3": {"Sc": 11.2, "Au": 26.9, "In": 25.1}}, "ground_state": {"method": "r²SCAN", "program": "our DFT code", "energy_above_hull_meV_per_atom": 0, "magnetic_order": "none"}, "run_times": {"this_property": ["Our DFT code, r²SCAN single point with Bader charges (10 atoms, 448 k-points): 34 s on 4 vCPUs (AMD EPYC)."]}}